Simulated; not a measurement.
{"formula": "ZrO2", "space_group": "Fm-3m", "property": "infrared spectrum", "method": {"name": "r²SCAN, from the harmonic vibrations at Γ and the Born charges", "program": "dft", "known_error": "In our tests of r²SCAN on 200 measured infrared and Raman lines of 41 crystals, half of the frequencies were within 1.6% and nine in ten within 7%, soft ones worst, but no intensity was compared with a measurement."}, "notes": ["By symmetry, the optical modes are T2g, seen in Raman spectra alone; and T1u, seen in infrared spectra alone.", "The lines are at their harmonic, transverse frequencies. Stability away from Γ wasn't calculated. Intensities are areas, averaged over directions and for a mole of the formula as it's written. A relative one has the largest as 100, and is null where symmetry forbids the line. Only the main shares of the kinetic energy are given.", "The remaining notes are on the crystal's structure and ground state.", "A real form can lie above another if it is made at high pressure or temperature. DFT can also misrank two forms, as r²SCAN puts rutile above anatase, and hcp Co above bcc.", "The gap in r²SCAN is typically 20 to 30% too narrow, by our tests."], "structure": {"cell": {"a": 5.089}, "sites": [["Zr", "4a", 0, 0, 0], ["O", "8c", 0.25, 0.25, 0.25]], "relaxed_in": "r²SCAN", "starting_structure": "a measured one from the Crystallography Open Database"}, "values": {"infrared_active_lines": 1, "strongest_line_cm-1": 243, "its_intensity_km_per_mol": 3987, "total_intensity_km_per_mol": 3987, "highest_polar_longitudinal_frequency_cm-1": 665, "lines": [{"frequency_cm-1": 243, "symmetry": "T1u", "relative_intensity": 100, "raman_active": false, "kinetic_energy": "O 74%, Zr 26%"}, {"frequency_cm-1": 574, "symmetry": "T2g", "relative_intensity": null, "raman_active": true, "kinetic_energy": "O 100%"}]}, "measured": ["Measured: zone-centre LO phonon 680 cm⁻¹ (fluorite)."], "ground_state": {"method": "r²SCAN", "program": "dft", "energy_above_hull_meV_per_atom": 56, "magnetic_order": "none"}, "notes_on_the_results": {"notes": ["The Born charges, as means over directions and each element's atoms, are 5.68 for Zr and −2.84 for O. A flat surface's strongest phonon polariton, at which the permittivity is −1, lies at 617 cm⁻¹.", "The remaining notes are on the crystal's structure and ground state.", "The crystal lies 56 meV per atom above another structure of this formula, a measured one (COD 2300296) in space group P2_1/c."]}, "run_times": {"this_property": ["r²SCAN DFPT Γ-point phonons, permittivity and Born charges with their ground state (3 atoms, 7×7×7 k-mesh, further k-points of its own for the field's response): 3 s on 4 vCPUs (AMD EPYC 9R45)."]}}